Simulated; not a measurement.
{"formula": "LaRu2Ga2C", "space_group": "P4/mmm", "property": "relaxed structure and formation energy", "method": {"name": "r²SCAN", "program": "dft", "known_error": "On alloys and other crystals with few anions or none in our tests, it missed measured formation enthalpies by 0.05 eV per atom and volumes by 1.5% on average. Its competing phases and elements may have used one too. Put on one zero, their energies agreed within 0.13 meV per atom in nine of ten, but about one magnetic run in fifty ended in another state."}, "notes": ["A learned potential took the relaxation's first steps, and DFT finished it. No distortion of lower symmetry was looked for, except any that an order of spins or orbitals brings, so the crystal may be unstable against one.", "The hull is built from a list of measured and predicted phases of these elements, in the same method. Most of those were relaxed by a learned potential and then loosely by DFT, which in a few left the potential's cell as it was.", "In our tests the cohesive energies of 22 transition metals missed by 0.4 eV per atom on average, and a compound carries its elements' errors in proportion.", "The states at the Fermi level are averaged over about 0.1 eV.", "Our list of phases has no other structure of this formula, so none was compared."], "structure": {"cell": {"a": 4.117, "c": 5.69}, "sites": [["La", "1a", 0, 0, 0], ["Ru", "2e", 0, 0.5, 0.5], ["Ga", "2h", 0.5, 0.5, 0.2267], ["C", "1b", 0, 0, 0.5]], "relaxed_in": "r²SCAN", "before_relaxation": {"source": "a calculated one, made by putting other elements into a structure from the Materials Project or the Crystallography Open Database and relaxing it with the learned potential PET-OMat", "space_group": "P4/mmm", "cell": {"a": 4.134, "c": 5.713}, "sites": [["La", "1a", 0, 0, 0], ["Ru", "2e", 0, 0.5, 0.5], ["Ga", "2h", 0.5, 0.5, 0.2253], ["C", "1b", 0, 0, 0.5]]}}, "values": {"formation_energy_eV_per_atom": -0.476, "energy_above_hull_meV_per_atom": 0, "cohesive_energy_eV_per_atom": 5.45, "band_gap_eV": 0.0, "states_at_fermi_level_per_eV_per_atom": 0.63, "unenhanced_sommerfeld_coefficient_mJ_per_K2_per_mol_of_atoms": 1.49, "density_g_per_cm3": 8.48, "volume_Å3_per_atom": 16.07, "magnetic_order": "none", "dimensions_of_bonding": 3, "is_polar": false, "nearest_neighbours_Å": {"Ru–C": 2.06, "Ru–Ga": 2.58, "La–C": 2.85}, "neighbours": {"La": "2 C at 2.85 Å (180° apart), 8 Ga at 3.18 Å and 8 Ru at 3.51 Å", "Ru": "2 C at 2.06 Å (180° apart), 4 Ga at 2.58 Å, 4 Ru at 2.91 Å and 4 La at 3.51 Å", "Ga": "4 Ru at 2.58 Å, 1 Ga at 2.58 Å and 4 La at 3.18 Å [1 more Ga at 3.11 Å]", "C": "4 Ru at 2.06 Å and 2 La at 2.85 Å [CRu₄La₂ octahedron]"}, "lowest_mixture_of_other_formulas": [{"formula": "LaRu2GaC", "space_group": "Cmcm", "share_of_atoms": 0.417, "formation_energy_eV_per_atom": -0.421, "structure_is_from": "Alexandria"}, {"formula": "La2Ru2Ga2C", "space_group": "C2/m", "share_of_atoms": 0.292, "formation_energy_eV_per_atom": -0.6, "structure_is_from": "Alexandria"}, {"formula": "RuGa2", "space_group": "Fddd", "share_of_atoms": 0.25, "formation_energy_eV_per_atom": -0.439, "structure_is_from": "the Materials Project"}, {"formula": "C", "share_of_atoms": 0.042}], "energy_above_that_mixture_meV_per_atom": -16}, "notes_on_the_results": {"notes": ["The formation energy is relative to double hcp La, hcp Ru, α-Ga and graphite.", "No lower state came from starting with parallel or opposed spins."]}, "run_times": {"relaxation_and_ground_state": ["The learned potential PET-MAD, first guess at the structure, which DFT may not use (6 atoms): 10 s on 4 vCPUs (AMD EPYC).", "r²SCAN single point, 13 runs: from 6 s (6 atoms, 360 k-points, light settings) to 22 s (12 atoms, 200 k-points, spin-polarised, light settings) on 4 vCPUs (AMD EPYC), summing to 2.7 min.", "r²SCAN relaxation (6 atoms, 392 k-points, 6 steps): 13 s on 4 vCPUs (AMD EPYC).", "r²SCAN single point with band energies (6 atoms, 490 k-points, bands at 207 k-points): 13 s on 4 vCPUs (AMD EPYC).", "Together these used 13 vCPU-minutes."]}}